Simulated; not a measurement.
{"fragment": "CH2CCCCH2", "formula": "C5H4", "face": "CoSi₂(110)", "about": "Part of a network of reactions for the thermal atomic layer deposition of CoSi2 on itself. The slab was cut from the crystal at rev-vdW-DF2's lattice (a = 5.349 Å), and is 7.6 Å thick, with its lowest 60% of atoms held and Co and Si outermost. In rev-vdW-DF2 its surface energy is 16% above that of the lowest face that was tried, (111), at chemical potentials midway between those of the film's equilibria with its two neighbouring solids. In rev-vdW-DF2's tests of this slab with Cl, CO and an adatom, a finer k-mesh than the energies' moved an energy of adsorption by up to 0.03 eV (1.8%), a wider cell (where the site was the same) by 0.02 eV (1.3%), and more held layers by 0.03 eV (1.8%), where the percentages are of those energies' mean size.", "method": "Plane-wave PAW DFT. rev-vdW-DF2 made the structures and vibrations, from starts that learned potentials proposed, and r²SCAN+rVV10, optB88-vdW and RPBE are single points on those structures. optB88-vdW is close kin to rev-vdW-DF2, so their agreement shows little, and RPBE has no dispersion, so it binds large fragments too weakly. A star marks what is adsorbed. Each fragment is alone in its cell on a clean face, where a film that grows is crowded and rough. Energies are electronic, with no zero-point energy unless they say so. The slab is Co30Si60, with its lowest 54 atoms held, in a cell of 1.21 nm² by 22.5 Å, with a dipole correction. Its k-mesh is 2×2 shifted for structures and 3×3 shifted for energies, which are extrapolated from a Gaussian smearing of 0.2 eV. Each energy had a search for lower electronic states. rev-vdW-DF2's also tested for a magnet, and the other methods have spin only where it found one. Free molecules and solids were relaxed in rev-vdW-DF2 too, in cells and meshes of their own, and each method has one cutoff for them and the slab. Atoms count as bonded within 1.22 times the sum of their covalent radii plus 0.1 Å, and hollows of different stacking aren't told apart. Wavenumbers are with the slab held still, so by the reduced mass the stretch of a bond to one of its atoms is too low, by up to about half where that atom is much the lighter.", "search": "The learned potential PET-MAD relaxed 112 starts, which were made by docking it at random sites. It then tried 96 changes to the lowest. Another learned potential relaxed 144 more starts. DFT relaxed 5 of the proposed structures.", "known_errors": ["Against 9 binding energies of H, O and small molecules on Ru, Rh and Ir, derived from measurements, the mean absolute error was 0.33 eV (29% of the mean size) in rev-vdW-DF2, 0.49 (43%) in r²SCAN+rVV10, 0.33 (29%) in optB88-vdW and 0.29 (25%) in RPBE. In rev-vdW-DF2, all of them were too strong. RPBE's error is mostly that of NH₃ and two alkanes, which it binds too weakly or not at all. In rev-vdW-DF2, 7 differences between them of over 0.2 eV (0.61 on average) were 25% off, and 100% had the right sign. So rev-vdW-DF2 missed our pass mark (0.2 eV and 25%, with differences under 50% off and 85% right in sign). Trends between faces are barely tested. No measured case had a halogen, a precursor or a large ligand, or was on Mo or a compound.", "A random 75 early fragments were searched again, about three times as hard and from another seed. In rev-vdW-DF2 that found a state over 0.1 eV lower (3% of a mean formation energy) in 6 of them, by at most 0.8 eV. The larger ones among them had had about 50 to 65 starts on PET-MAD, where later ones have 112."], "first_starts_that_became_something_else_on_PET-MAD": {"cyclo[C(CH2)CCCH2]*": 5, "cyclo[C(CH2)C(CH2)C]*": 1}, "adsorption_energy_eV": {"reaction": "CH2CCCCH2(g) → CH2CCCCH2*", "rev-vdW-DF2": -3.3, "r²SCAN+rVV10": -3.72, "optB88-vdW": -3.14, "RPBE": -1.86, "range": "1.86 eV, 62% of their mean size (0.58 eV without RPBE)", "signs": "agree"}, "formation_energy_eV": {"reaction": "5 CH4(g) → CH2CCCCH2* + 8 H2(g)", "rev-vdW-DF2": 5.85, "r²SCAN+rVV10": 6.41, "optB88-vdW": 5.88, "RPBE": 7.55, "range": "1.70 eV, 26% of their mean size (0.56 eV without RPBE)", "signs": "agree"}, "desorption": {"about": "Whole, by detailed balance with an ideal gas, assuming that every collision sticks with no barrier, on 15 sites a nm². It may react sooner. The adsorbate's atoms vibrate harmonically on a rigid slab, with imaginary modes and those under 50 cm⁻¹ raised to that, which understates the entropy of what is loosely bound.", "°C": [200, 300, 400], "rev-vdW-DF2_zero_point_change_on_adsorbing_eV": 0.1, "free_energy_of_adsorption_at_10_Pa_eV": {"rev-vdW-DF2": [-1.77, -1.45, -1.14], "r²SCAN+rVV10": [-2.19, -1.88, -1.56], "optB88-vdW": [-1.6, -1.29, -0.98], "RPBE": [-0.33, -0.01, 0.3]}, "log10_rate_constant_per_s": {"rev-vdW-DF2": [-14.8, -8.8, -4.6], "r²SCAN+rVV10": [-19.3, -12.5, -7.8], "optB88-vdW": [-13.1, -7.4, -3.4], "RPBE": [0.5, 3.9, 6.2], "range": [19.8, 16.4, 14.0], "range_without_RPBE": [6.2, 5.1, 4.4]}}, "in_rev-vdW-DF2": {"bonded": "C to 1 Co (×2); C to 1 Co and 1 Si (×2); C to 1 Si", "bonds_to_the_slab_Å": {"C1–Co(s)": [2.08], "C4–Si(s)": [1.88], "C4–Co(s)": [2.27], "C5–Si(s)": [1.92], "C6–Si(s)": [1.94], "C6–Co(s)": [2.07], "C7–Co(s)": [2.1]}, "own_bonds_Å": {"C1–H2": 1.09, "C1–H3": 1.1, "C1–C4": 1.43, "C4–C5": 1.41, "C5–C6": 1.45, "C6–C7": 1.42, "C7–H8": 1.09, "C7–H9": 1.09}, "bader_charge_e": -2.17, "bader_charges_e": {"C1": -0.15, "H2": 0.05, "H3": 0.03, "C4": -0.7, "C5": -0.64, "C6": -0.7, "C7": -0.13, "H8": 0.04, "H9": 0.04}, "work_function_eV": {"clean": 5.09, "with_it": 4.76}, "d_band_centre_of_the_bonded_atoms_when_clean_eV": -1.17, "largest_move_of_a_slab_atom_Å": 0.28, "wavenumbers_cm-1": "159 202 237 260 309 338 397 464 507 577 633 688 736 836 873 890 993 1063 1140 1256 1340 1419 1430 2995 3012 3072 3097", "poses_and_their_eV_above_it_on_the_structures_mesh": [["C to 1 Co (×2); C to 1 Co and 1 Si (×2); C to 1 Si", 0.0], ["C to 1 Co and 1 Si (×2); C to 1 Si (×2); C to 1 Co", 0.06], ["C to 1 Si (×3); C to 1 Co and 1 Si; C to 1 Co", 0.11], ["C to 1 Si (×4); C to 1 Co", 0.25], ["C to 1 Si (×2); C to 1 Co and 1 Si (×2); C to 1 Co", 0.39]], "structure_Å": "C1 0.00 0.00 2.05; H2 0.96 -0.25 2.52; H3 -0.61 0.70 2.63; C4 -0.66 -1.02 1.30; C5 -2.03 -1.31 1.17; C6 -3.22 -0.51 1.41; C7 -4.33 -1.05 2.12; H8 -5.12 -0.37 2.46; H9 -4.19 -1.95 2.72; Co(s) 0.59 0.45 0.12; Si(s) 0.26 -1.94 -0.06; Si(s) -2.46 -2.76 -0.01; Co(s) -4.51 -1.38 0.06; Si(s) -3.61 0.95 0.19"}, "run_times": ["a search for a fragment's poses with the learned potential PET-MAD (99 atoms): 1,548 s on 16 vCPUs (Intel Xeon).", "relaxations with a learned potential, and not DFT (99 atoms): 39 s on one shared H100.", "rev-vdW-DF2 relaxation of a slab, 6 runs (90 to 99 atoms): 25 to 390 s each on 16 vCPUs (AMD EPYC, Intel Xeon).", "rev-vdW-DF2 single point on a slab, with a search for lower electronic states, 4 runs (90 to 99 atoms): 28 to 435 s each on 16 vCPUs (AMD EPYC, Intel Xeon).", "r²SCAN+rVV10 single point on a slab, with a search for lower electronic states, 2 runs (90 to 99 atoms): 184 to 234 s each on 16 vCPUs (AMD EPYC, Intel Xeon).", "optB88-vdW single point on a slab, with a search for lower electronic states, 2 runs (90 to 99 atoms): 46 to 58 s each on 16 vCPUs (AMD EPYC, Intel Xeon).", "RPBE single point on a slab, with a search for lower electronic states, 2 runs (90 to 99 atoms): 28 to 50 s each on 16 vCPUs (AMD EPYC, Intel Xeon).", "rev-vdW-DF2 force constants of an adsorbate by finite differences in the DFT code, 2 runs (99 atoms): 610 to 782 s each on 16 vCPUs (Intel Xeon)."]}